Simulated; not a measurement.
{"formula": "HfZrTi2N4", "space_group": "P2/m", "property": "band gap", "method": {"name": "HSE06, without phonons or spin–orbit coupling", "program": "dft", "known_error": "In our tests HSE06 closed several narrow gaps, of up to 0.3 eV, and an optical one of 0.75 eV. A zero can also be false where the real crystal has a lower symmetry."}, "notes": ["The calculation keeps the crystal's symmetry, so it could miss a gap that needs orbitals or charges to order, or atoms to pair."], "values": {"band_gap_eV": 0.0}, "structure": {"cell": {"a": 5.366, "b": 3.125, "c": 5.419, "beta": 109.62}, "sites": [["Hf", "1a", 0, 0, 0], ["Zr", "1f", 0, 0.5, 0.5], ["Ti", "1e", 0.5, 0.5, 0], ["Ti", "1g", 0.5, 0, 0.5], ["N", "2m", 0.2634, 0, 0.7587], ["N", "2n", 0.2604, 0.5, 0.2495]], "relaxed_in": "r²SCAN", "starting_structure": "a calculated one from the Alexandria database"}, "ground_state": {"method": "r²SCAN", "program": "dft", "energy_above_hull_meV_per_atom": 68, "band_gap_eV": 0.0, "band_gap_with_spin_orbit_eV": 0.0, "magnetic_order": "none"}, "run_times": {"this_property": ["HSE06 single point with band energies (8 atoms, 180 k-points, bands at 11 k-points): 21 s on 16 vCPUs (AMD EPYC).", "HSE06 single point (8 atoms, 180 k-points): 10 s on 16 vCPUs (AMD EPYC).", "Together these used 8.3 vCPU-minutes."]}}